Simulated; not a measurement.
{"formula": "Pd2OF3", "space_group": "Pm", "property": "relaxed structure and formation energy", "method": {"name": "r²SCAN", "program": "dft", "known_error": "On oxides and halides in our tests, it missed measured formation enthalpies by 0.07 eV per atom and volumes by 1% on average. Its competing phases and elements may have used one too. Put on one zero, their energies agreed within 0.13 meV per atom in nine of ten, but about one magnetic run in fifty ended in another state."}, "notes": ["A learned potential took the relaxation's first steps, and DFT finished it. No distortion of lower symmetry was looked for, except any that an order of spins or orbitals brings, so the crystal may be unstable against one.", "The hull is built from a list of measured and predicted phases of these elements, in the same method. Most of those were relaxed by a learned potential and then loosely by DFT, which in a few left the potential's cell as it was.", "In our tests the cohesive energies of 22 transition metals missed by 0.4 eV per atom on average, and a compound carries its elements' errors in proportion.", "The states at the Fermi level are averaged over about 0.1 eV.", "A label such as Pd1 counts that element's sites, in the structure's order.", "The formation energy is relative to fcc Pd (ferromagnetic in r²SCAN, unlike the real metal; the moments lower that metal by about 10 meV per Pd atom), O₂ molecules and F₂ molecules.", "Our list of phases has no other structure of this formula, so none was compared.", "Without a U, r²SCAN can turn an insulating oxide or halide with moments into a metal.", "r²SCAN can give a metal moments that are too large, or that the real one lacks, and can choose the wrong order."], "values": {"formation_energy_eV_per_atom": -1.112, "energy_above_hull_meV_per_atom": 72, "cohesive_energy_eV_per_atom": 3.39, "band_gap_eV": 0.0, "states_at_fermi_level_per_eV_per_atom": 0.1, "unenhanced_sommerfeld_coefficient_mJ_per_K2_per_mol_of_atoms": 0.24, "density_g_per_cm3": 6.14, "volume_Å3_per_atom": 12.88, "magnetic_order": "antiferromagnetic", "kind_of_order_is_decided_in_this_method": true, "net_moment_μB_per_formula_unit": 0.0, "dimensions_of_bonding": 3, "is_polar": true, "nearest_neighbours_Å": {"Pd–O": 2.0, "Pd–F": 2.12}, "neighbours": {"Pd1": "1 O at 2.01 Å and 5 F (2 at 2.15, 2 at 2.17 and 1 at 2.18 Å) [PdOF₅ octahedron, angles 87 to 94°]", "Pd2": "2 O at 2.00 Å and 4 F (2 at 2.12, 1 at 2.20 and 1 at 2.23 Å)", "O": "3 Pd (2 at 2.00 and 1 at 2.01 Å)", "F1": "3 Pd (2 at 2.12 and 1 at 2.18 Å)", "F2": "3 Pd (2 at 2.15 and 1 at 2.23 Å)", "F3": "3 Pd (2 at 2.17 and 1 at 2.20 Å)"}, "shortest_distances_of_other_pairs_Å": {"Pd–Pd": 3.14}, "lowest_mixture_of_other_formulas": [{"formula": "PdF3", "space_group": "R-3", "share_of_atoms": 0.667, "formation_energy_eV_per_atom": -1.483, "structure_is_from": "our own calculations"}, {"formula": "PdO", "space_group": "P4_2/mmc", "share_of_atoms": 0.333, "formation_energy_eV_per_atom": -0.586, "structure_is_from": "the Materials Project"}], "energy_above_that_mixture_meV_per_atom": 72}, "structure": {"cell": {"a": 4.905, "b": 3.14, "c": 5.038, "beta": 95.04}, "sites": [["Pd", "1a", 0, 0, 0], ["Pd", "1b", 0.4685, 0.5, 0.4703], ["O", "1a", 0.2393, 0, 0.3447], ["F", "1a", 0.713, 0, 0.6449], ["F", "1b", 0.2241, 0.5, 0.8239], ["F", "1b", 0.7553, 0.5, 0.1593]], "relaxed_in": "r²SCAN", "before_relaxation": {"source": "a calculated one from the Open Quantum Materials Database", "space_group": "Pm", "cell": {"a": 4.584, "b": 3.274, "c": 4.848, "beta": 94.38}, "sites": [["Pd", "1a", 0, 0, 0], ["Pd", "1b", 0.4626, 0.5, 0.4687], ["O", "1a", 0.2381, 0, 0.344], ["F", "1a", 0.73, 0, 0.6433], ["F", "1b", 0.2297, 0.5, 0.8192], ["F", "1b", 0.7405, 0.5, 0.1506]]}}, "notes_on_the_results": {"notes": ["Through its 1 O and 5 F, Pd1 shares edges with 2 Pd, and corners with 8 Pd (Pd–O/F–Pd 123 to 132°). Through its 2 O and 4 F, Pd2 shares edges with 2 Pd, and corners with 8 Pd (Pd–O/F–Pd 123 to 132°).", "It has no gap, as the valence and conduction bands overlap, by at least 0.23 eV."]}, "run_times": {"relaxation_and_ground_state": ["The learned potential PET-MAD, first guess at the structure, which DFT may not use (6 atoms): 16 s on 4 vCPUs (AMD EPYC).", "r²SCAN single point, 12 runs (6 atoms): from 11 s (336 k-points, light settings) to 30 s (512 k-points, spin-polarised) on 4 vCPUs (AMD EPYC), summing to 3.5 min.", "r²SCAN single point, 21 runs (spin-polarised): from 8 s (12 atoms, 168 k-points, light settings) to 25 s (12 atoms, 280 k-points) on 16 vCPUs (AMD EPYC), summing to 4.5 min.", "r²SCAN relaxation, 10 runs (spin-polarised): from 9 s (6 atoms, 240 k-points, 5 steps) to 82 s (24 atoms, 128 k-points, 9 steps) on 16 vCPUs (AMD EPYC), summing to 6.6 min.", "r²SCAN single point (6 atoms, 120 k-points, spin-polarised): 29 s on 4 vCPUs (AMD EPYC).", "r²SCAN single point with band energies, 3 runs (12 atoms, 550 k-points, spin-polarised): from 24 s (bands at 25 k-points) to 46 s (bands at 390 k-points) on 16 vCPUs (AMD EPYC), summing to 94 s.", "Together these used 3.7 vCPU-hours."]}}